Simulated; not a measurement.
{"formula": "Er2Ti2O5S2", "space_group": "I4/mmm", "property": "electric field gradients and quadrupole couplings", "method": {"name": "r²SCAN", "program": "our DFT code", "known_error": "In our tests on 74 crystals, 83 quadrupole couplings of various elements lay typically 10% from the measured ones, and within 25% four times in five, though small ones can be far off."}, "notes": ["The gradients are for atoms at rest. Vzz is the tensor's principal value of largest size. A coupling is the size of eQVzz/h, for the isotope's tabulated quadrupole moment Q (Stone, IAEA, INDC(NDS)-0833, 2021). A site's number counts its element's sites in the structure's order.", "Any hyperfine field from the 4f moments of Er is left out.", "The remaining notes are on the crystal's structure and ground state.", "Er is calculated as trivalent, with its 4f electrons held in the core, so their moment and levels are left out. Its PAW file is pslibrary's, regenerated with an added f projector that was set by agreement with VASP."], "structure": {"cell": {"a": 3.746, "c": 22.816}, "sites": [["Er", "4e", 0, 0, 0.3334], ["Ti", "4e", 0, 0, 0.0789], ["O", "2a", 0, 0, 0], ["O", "8g", 0, 0.5, 0.1004], ["S", "4e", 0, 0, 0.2053]], "relaxed_in": "r²SCAN", "starting_structure": "a calculated one, made by putting other elements into a structure from the Materials Project or the Crystallography Open Database and relaxing it with the learned potential PET-OMat"}, "values": {"sites": {"Er": {"Vzz_1e21_V_per_m2": null}, "Ti": {"Vzz_1e21_V_per_m2": 2.89, "asymmetry": 0.0, "Vzz_axis": "along c (towards a neighbouring O)", "isotope": "49Ti", "quadrupole_coupling_size_MHz": 17.3, "highest_NQR_line_MHz": 3.7}, "O1": {"Vzz_1e21_V_per_m2": 1.77, "asymmetry": 0.0, "isotope": "17O", "quadrupole_coupling_size_MHz": 1.1, "highest_NQR_line_MHz": 0.329}, "O2": {"Vzz_1e21_V_per_m2": 2.97, "asymmetry": 0.16, "isotope": "17O", "quadrupole_coupling_size_MHz": 1.84, "highest_NQR_line_MHz": 0.549}, "S": {"Vzz_1e21_V_per_m2": 0.63, "asymmetry": 0.0, "isotope": "33S", "quadrupole_coupling_size_MHz": 1.06, "highest_NQR_line_MHz": 0.53}}}, "ground_state": {"method": "r²SCAN", "program": "our DFT code", "energy_above_hull_meV_per_atom": 0, "magnetic_order_without_4f_moments": "none"}, "notes_on_the_results": {"notes": ["In 10²¹ V/m², Vzz comes out as +5.31 (asymmetry 0.00) at Er. That isn't given as a value, since the 4f electrons are frozen as a round shell, which leaves out their own gradient.", "The remaining notes are on the crystal's structure and ground state.", "At its size, the gap in r²SCAN is typically 20 to 40% too narrow, by our tests, and can be under half the real one."]}, "run_times": {"this_property": ["Our DFT code, r²SCAN single point with electric field gradients (11 atoms, 256 k-points): 16 s on 4 vCPUs (Intel Xeon)."]}}